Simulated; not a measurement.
{"what": "the Hf 4f and O 1s XPS lines at a defect", "defect": "a vacancy of O", "place": "3.1 Å into the amorphous HfO₂ from interface 1, monolayer MoS₂ under amorphous HfO₂", "stack": "amorphous HfO₂ on monolayer MoS₂", "series": ["XPS lines: the O vacancy in a stack of amorphous HfO₂ on monolayer MoS₂, by its depth at interface 1, monolayer MoS₂ under amorphous HfO₂"], "model": "The clean cell has 198 atoms and is 12.7 × 11.0 Å in the plane. It repeats 6 Å of monolayer MoS₂ and 13 Å of amorphous HfO₂, with no vacuum. The periodic stack alternates unstrained monolayer MoS₂ with amorphous HfO₂, whose outermost O atoms are 11 Å apart, across van der Waals gaps. One S atom has a weak bond of 2.9 Å to an exposed Hf. The oxide's faces have 2.9 hydroxyl groups per nm². The oxide was melted and quenched alone, between flat walls, on the learned potential NEP89, and then annealed on the learned potential PET-MAD, while a restraint kept the film from polarising along the normal. This one was chosen from 8 that r²SCAN+rVV10 relaxed, by their energies, gaps, built-in fields and odd coordinations. r²SCAN+rVV10 aged it by keeping whichever of 252 local disturbances lowered it without ordering the glass further, and relaxed its atoms and its period. It is one model of many possible local structures.", "method": "XPS binding energies by ΔSCF in VASP 6.6.1, with plane waves to 420 eV and PAW potentials, in the screened hybrid HSE06, the meta-GGA r²SCAN and the GGA PBEsol, each self-consistent. A binding energy is the total energy with one core electron taken from one atom, less the ground state's, with the atoms held. The valence electrons relax about the hole. The hole is spherical and has no spin, and the other core electrons are frozen, so there are no multiplets, spin–orbit splittings, satellites or widths. The structures were relaxed beforehand in our DFT code's HSE06 with D3(BJ). The runs have the one k-point (¼, ¼, ¼). The electron leaves the cell, and the hole's periodic images are removed by this study's own solution of Komsa and Pasquarello's model, with the layers' calculated optical permittivities. That leaves a lone hole at its nearest interface, with the thick layer on each side going on for ever, and with any layer of under 8.5 Å between them as it is. No layer has free carriers. That model has 0.9 Å of vacuum on each side of the monolayer, which best fitted the calculated potential about holes in such stacks. The defect has the lowest form that a search found near its site, from starts that were built by rule or proposed by learned potentials. It's named as it was built, and its bonds show what it became. Only a few of the added and near atoms have a hole. Most near ones were picked for a bond to an added atom or for the largest change of their potential in our DFT code, so they aren't typical. Each charge has the spin that a search for lower electronic states found in our DFT code, and keeps it with the hole. Of the charges that stayed at the defect, those given are up to three that HSE06 has lowest as the Fermi level crosses the gap of monolayer MoS₂, with the one at its top, and the neutral one of a bare O vacancy. None under −4 was tried, and those over +4 only for some impurities and added protons. The defect's own images are removed by that model too, with static permittivities, and its cell is lined up with the clean stack at the far atoms. The PAW files are H, Hf_sv_GW, Mo_sv, O and S_GW. VASP's warning from BRMIX comes once, as a charged cell's run starts from neutral atoms' densities, and is harmless there. Where mixing didn't settle, a run went on by direct minimisation, and any error from FEXCP is that first try's.", "known_errors": "Against measurements, this study's HSE06 values (r²SCAN's at metals) were off on average by 0.32 eV (28.4%) in 55 shifts of atoms at interfaces or defects (with the right sign in 50 of the 51 of 0.3 eV or more), 0.33 eV (12.1%) in 16 shifts between layers (with the right sign in 16 of the 16 of 0.3 eV or more) and 0.42 eV (42% of a typical shift of 1 eV) in 38 lines counted from another element's or from a metal's Fermi level. Our marks are 25% with nine right signs in ten for each of the first two groups, and 0.5 eV for the third. By those, the first misses. Without GeO₂'s values, whose miss led us to change Ge's PAW file, the first group was 0.29 eV (26.6%) off, and the first misses. 49 more measured values have no calculated one. A measured peak's assignment to a bonding is itself often inferred, and some were measured on another shell, as Ga's and Ge's 3d. Of the shifts in the first two groups, O's 12 were 0.50 eV (32.1%) off. As a test of the frozen core, HSE06's shifts between gas molecules were set against all-electron ΔSCF in PySCF: Hf 4f was, on average over 3 shifts, 0.29 eV (21%) too large; O 1s was, on average over 15 shifts, 0.02 eV (1%) off. In r²SCAN, a cell of twice the area moved six shifts in three clean stacks by up to 0.04 eV (4% of a shift of 1 eV), and a 4 × 4 mesh of k-points by up to 0.01. A shift between two layers includes this model's interface dipole. Its error can only be judged from the band offsets, which have the functional's own error too. Over this study's defects the size checks average 0.02, 0.03 and 0.07 eV at charges 0, ±1 and ±2 (about 9, 3 and 6% of the initial-state changes), though far-reaching forms have none. At ±3 and ±4, where few have one, the correction for the defect's images averages 0.4 eV (25%). No higher charge has one, so those are the least sure. ", "conventions": "A shift is positive where the binding energy is higher, and counts from a layer's mean line in the clean stack: Hf 4f and O 1s from that of the amorphous HfO₂. A mean line is that of the layer's regular inner atoms, with their mean initial state and the mean screening of up to three of them. A shift's initial-state part is that of the core's Kohn–Sham level in the ground state, and its final-state part is the rest, which comes from how the hole is screened. Each binding energy is calculated as a difference from the same line in a gas, and put on an absolute scale by the measured O 1s at 539.9 eV in H₂O (as given in Huang, J. Chem. Theory Comput., 20, 7990, 2024). A shift uses no measured value. The valence edge of monolayer MoS₂ is the lone sheet's, at the layer's middle in the clean stack, in each functional's own bands, and a crystal's includes spin–orbit coupling. Its distance from this cell's last filled level is our DFT code's, with r²SCAN's for PBEsol. A measurement from the Fermi level is higher by that level's height over the edge. An IAO charge is an atom's charge in our DFT code's intrinsic atomic orbitals, in HSE06, without the hole. Atoms keep their numbers in the clean stack. A depth counts from the plane that divides two layers, which an interface's own atoms can lie on either side of. Interface 1 is monolayer MoS₂ under amorphous HfO₂. Interface 2 is monolayer MoS₂ over amorphous HfO₂. Added atoms follow the last. A change is an atom's binding energy with the defect, less its own in the clean stack. Places in Å count from the defect's centre, with z across the layers. A size check is what a cell of twice the area, relaxed again, would add to a line's initial-state part, going by the potential at that atom in our DFT code's HSE06. The values don't include it.", "mean_lines_of_the_clean_stack": [{"line": "Hf 4f", "layer": "amorphous HfO₂", "inner_atoms": 26, "of_which_a_hole_counts_in_the_mean": 3, "shift_eV": "the zero", "Hf 4f binding energy from the valence edge of monolayer MoS₂, less that of gaseous HfF₄ from the vacuum, eV": {"HSE06": -10.77, "r²SCAN": -10.34, "PBEsol": -10.14}, "standard_deviation_of_their_initial_state_shifts_in_PBEsol_eV": 0.25, "slope_of_the_layer's_initial_state_shifts_along_z_in_PBEsol_eV_per_nm": 0.07, "part of the line that is screening by the other layers, in the continuum model, eV": 0.0}, {"line": "O 1s", "layer": "amorphous HfO₂", "inner_atoms": 63, "of_which_a_hole_counts_in_the_mean": 3, "shift_eV": "the zero", "O 1s binding energy from the valence edge of monolayer MoS₂, eV": {"HSE06": 528.33, "r²SCAN": 528.68, "PBEsol": 529.02}, "standard_deviation_of_their_initial_state_shifts_in_PBEsol_eV": 0.26, "slope_of_the_layer's_initial_state_shifts_along_z_in_PBEsol_eV_per_nm": 0.07, "part of the line that is screening by the other layers, in the continuum model, eV": 0.0}], "the_same_atoms_in_the_clean_stack": [{"atom": "Hf83", "place": "5.0 Å into the amorphous HfO₂ from interface 1", "bonds_angstrom": {"O166": 1.987, "O145": 2.029, "O153": 2.084, "O108": 2.09, "O148": 2.115, "O129": 2.201}, "iao_charge": 1.56, "Hf 4f shift, eV": {"HSE06": -0.11, "r²SCAN": -0.11, "PBEsol": -0.1}, "parts_of_PBEsol's_shift_eV": {"initial_state": -0.14, "final_state": 0.04}}, {"atom": "O160", "place": "1.1 Å into the amorphous HfO₂ from interface 1", "bonds_angstrom": {"Hf69": 1.963, "Hf75": 2.002}, "bond_angles_degrees": [103], "iao_charge": -0.78, "O 1s shift, eV": {"HSE06": -1.06, "r²SCAN": -1.01, "PBEsol": -0.96}, "parts_of_PBEsol's_shift_eV": {"initial_state": -0.68, "final_state": -0.28}}, {"atom": "O129", "place": "4.2 Å into the amorphous HfO₂ from interface 1", "bonds_angstrom": {"Hf86": 2.018, "Hf69": 2.036, "Hf83": 2.201}, "bond_angles_degrees": [100, 109, 148], "iao_charge": -0.77, "O 1s shift, eV": {"HSE06": -0.08, "r²SCAN": -0.06, "PBEsol": -0.06}, "parts_of_PBEsol's_shift_eV": {"initial_state": -0.05, "final_state": -0.01}}], "with_the_defect": [{"charge": "+2", "net_spin_moment_mu_B": 0, "Fermi levels at which our DFT code's HSE06 has it lowest of the charges that stayed at the defect, in eV over the valence edge of monolayer MoS₂ where that layer comes nearest, in a gap of 2.12 eV": [0.0, 2.12], "place": "3.1 Å into the amorphous HfO₂ from interface 1", "atoms_with_a_hole": [{"atom": "Hf83", "which": "2.2 Å from the defect's centre", "place": "5.2 Å into the amorphous HfO₂ from interface 1", "bonds_angstrom": {"O145": 1.895, "O153": 2.02, "O108": 2.047, "O148": 2.058, "O129": 2.123}, "iao_charge": 1.53, "Hf 4f shift, eV": {"HSE06": 0.74, "r²SCAN": 0.66, "PBEsol": 0.61}, "parts_of_PBEsol's_shift_eV": {"initial_state": 0.61, "final_state": 0.0}, "change_eV": {"HSE06": 0.85, "r²SCAN": 0.78, "PBEsol": 0.71}, "parts_of_PBEsol's_change_eV": {"initial_state": 0.75, "final_state": -0.04}, "size_check_eV": 0.03}, {"atom": "O160", "which": "2.3 Å from the defect's centre", "place": "1.2 Å into the amorphous HfO₂ from interface 1", "bonds_angstrom": {"Hf69": 1.908, "Hf75": 1.973}, "bond_angles_degrees": [122], "iao_charge": -0.72, "O 1s shift, eV": {"HSE06": -0.02, "r²SCAN": -0.03, "PBEsol": -0.07}, "parts_of_PBEsol's_shift_eV": {"initial_state": 0.13, "final_state": -0.2}, "change_eV": {"HSE06": 1.04, "r²SCAN": 0.98, "PBEsol": 0.89}, "parts_of_PBEsol's_change_eV": {"initial_state": 0.81, "final_state": 0.08}, "size_check_eV": -0.02}, {"atom": "O129", "which": "2.2 Å from the defect's centre", "place": "4.1 Å into the amorphous HfO₂ from interface 1", "bonds_angstrom": {"Hf69": 2.018, "Hf83": 2.123, "Hf86": 2.205}, "bond_angles_degrees": [95, 128, 133], "iao_charge": -0.79, "O 1s shift, eV": {"HSE06": 0.84, "r²SCAN": 0.81, "PBEsol": 0.72}, "parts_of_PBEsol's_shift_eV": {"initial_state": 0.83, "final_state": -0.11}, "change_eV": {"HSE06": 0.91, "r²SCAN": 0.87, "PBEsol": 0.78}, "parts_of_PBEsol's_change_eV": {"initial_state": 0.87, "final_state": -0.09}, "size_check_eV": 0.03}], "near_atoms_angstrom": {"Hf75": [0.06, 1.91, -0.93], "Hf83": [0.11, -0.65, 2.08], "O129": [1.88, -0.81, 0.92], "O160": [1.17, 0.62, -1.93], "O148": [-0.6, -2.22, 0.97], "Hf69": [2.25, -0.68, -1.06], "O128": [-1.69, 1.45, -1.66], "O95": [1.86, 2.07, 0.26], "O190": [0.92, -2.32, -1.31], "O127": [-1.73, -1.35, -2.0], "O108": [0.73, 1.18, 2.78], "Hf89": [-1.05, -2.82, -0.96], "O143": [-0.49, 3.16, 0.62], "O126": [-3.25, -0.41, 0.15], "O153": [-1.7, -0.37, 2.93], "Hf70": [-3.03, 0.08, -1.74], "O132": [-2.61, 2.07, 1.34]}, "PBEsol's initial-state changes of the near atoms' lines, with no hole, eV": {"Hf75 4f": 0.7, "Hf83 4f": 0.75, "O129 1s": 0.87, "O160 1s": 0.81, "O148 1s": 0.66, "Hf69 4f": 0.3, "O128 1s": 0.41, "O95 1s": 0.66, "O190 1s": 0.43, "O127 1s": 0.45, "O108 1s": 0.5, "Hf89 4f": 0.34, "O143 1s": 0.42, "O126 1s": 0.28, "O153 1s": 0.42, "Hf70 4f": 0.38, "O132 1s": 0.24}}], "agreement_of_the_functionals_on_the_changes": {"margin": 0.1, "all methods": {"on_each_atom's_sign": {"agree": 3, "disagree": 0}, "on_each_pair's_order": {"agree": 2, "disagree": 0, "too_close_to_tell": 1}}, "r²SCAN against HSE06": {"on_each_atom's_sign": {"agree": 3, "disagree": 0}, "on_each_pair's_order": {"agree": 2, "disagree": 0, "too_close_to_tell": 1}, "mean_difference": -0.0567, "mean_absolute_difference_as_percent_of_the_mean_size": 6.1, "mean_absolute_difference_in_changes_between_atoms_as_percent_of_their_mean_size": 15.8}, "PBEsol against HSE06": {"on_each_atom's_sign": {"agree": 3, "disagree": 0}, "on_each_pair's_order": {"agree": 2, "disagree": 0, "too_close_to_tell": 1}, "mean_difference": -0.14, "mean_absolute_difference_as_percent_of_the_mean_size": 15.0, "mean_absolute_difference_in_changes_between_atoms_as_percent_of_their_mean_size": 10.5}}, "median minutes for one hole on 32 CPUs, with each functional starting from the last one's orbitals": {"PBEsol": 3.4, "r²SCAN": 4.7, "HSE06": 35.1}, "run_times": ["single points of the ground state in VASP, in PBEsol, then r²SCAN, then HSE06, 2 runs (197 to 198 atoms): 3,103 to 3,165 s each on 32 vCPUs (AMD EPYC).", "single points with a core hole in VASP, in PBEsol, then r²SCAN, then HSE06, 12 runs (197 to 198 atoms): 1,940 to 3,762 s each on 32 vCPUs (AMD EPYC)."]}